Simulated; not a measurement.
{"formula": "YbPO4", "space_group": "I4_1/amd", "property": "relaxed structure and ground state", "method": {"name": "r²SCAN0", "program": "dft", "in_general": "The crystal is relaxed with density functional theory in a plane-wave PAW code, using r²SCAN0, a hybrid of r²SCAN with a quarter of exact exchange, with spin. DFT starts from a learned potential's guess (PET-MAD or PET-OMat) where that lies near the starting structure, and from the starting structure too where the guess goes far. A few collinear magnetic orders are tried wherever a moment survives, and the relaxation keeps the starting symmetry unless such an order lowers it. All this is at 0 K, for perfectly ordered crystals, without zero-point energy, spin–orbit coupling, a Hubbard U or long-range dispersion forces. Here r²SCAN relaxes each crystal first and searches its magnetic orders. r²SCAN0 then relaxes it again on a coarser k-mesh, and its energy is corrected to the usual mesh by the change that r²SCAN shows between the two. In HSE06, where we tested it, that leaves an error of about 2 meV per atom in an insulator, and up to 20 in a metal. Where both functionals give a crystal no moments and a gap of over 0.15 eV, and r²SCAN shows that the coarser mesh displaces its structure, that is corrected in the same way."}, "notes": ["Yb's 4f electrons are in the valence. Functionals often place such levels poorly, and we haven't tested r²SCAN0 on them."], "caution": "Some of these results are doubtful; see the notes after them.", "structure": {"origin_choice": 2, "cell": {"a": 6.801, "c": 5.945}, "sites": [["Yb", "4a", 0, 0.75, 0.125], ["P", "4b", 0, 0.25, 0.375], ["O", "16h", 0, 0.0745, 0.2141]], "relaxed_in": "r²SCAN0", "starting_structure": "a measured one from the Crystallography Open Database", "before_relaxation": {"space_group": "I4_1/amd", "origin_choice": 2, "cell": {"a": 6.809, "c": 5.964}, "sites": [["Yb", "4a", 0, 0.75, 0.125], ["P", "4b", 0, 0.25, 0.375], ["O", "16h", 0, 0.074, 0.215]]}}, "values": {"volume_Å3_per_atom": 11.46, "density_g_per_cm3": 6.47, "formation_energy_eV_per_atom": -3.296, "band_gap_eV": 6.62, "least_direct_gap_eV": 6.66, "magnetic_order": "antiferromagnetic", "net_spin_moment_μB_per_formula_unit": 0.0, "largest_atomic_spin_moment_μB": 1.0}, "measured": ["Measured at an unlisted temperature: a = 6.809 Å and c = 5.964 Å (Ni et al., American Mineralogist 80, 21, 1995; COD 9001660). The relaxed volume is 0.6% smaller. In the measured cell, the relaxed fractional coordinates put every atom within 0.01 Å of its measured place."], "notes_on_the_results": {"notes": ["Relaxed YbPO₄: space group I4_1/amd, 12 atoms in the primitive cell, 11.46 Å³ per atom, 6.47 g/cm³", "Neighbours: Yb has 8 O (4 at 2.27 and 4 at 2.34 Å) [distorted YbO₈ triangular dodecahedron]. P has 4 O at 1.53 Å. O has 1 P at 1.53 Å and 2 Yb at 2.27 and 2.34 Å. The shortest Yb–Yb distance is 3.71 Å.", "Formation energy: −3.296 eV per atom, from fcc Yb (space group Fm-3m), black P (space group Cmce; measured enthalpies usually start from red P or else from white P, which lies higher) and O₂ molecules.", "Magnetism: antiferromagnetic, with no net moment. Spins are opposed in 1/4 of the Yb–Yb pairs at 3.71 Å. The spins form (101) layers 1.1 to 3.4 Å apart, two up and two down. The moments within atomic spheres, whose radii are about 0.4 of each atom's shortest bond and so grow with it, are Yb ±1.00 μB. This order is the lowest that a search in r²SCAN found from 17 collinear starts. r²SCAN0 didn't give both parallel and opposed spins in states that can be compared, so no energy between orders is given. In r²SCAN itself, the best order with opposed spins lies 3.1 meV per Yb below parallel spins.", "This order shifts atoms by up to 0.01 Å, which is averaged out in the structure above.", "r²SCAN had relaxed the crystal to 11.59 Å³ per atom.", "Band gap (r²SCAN0): 6.62 eV, indirect. The least direct gap is 6.66 eV. That is in the zone of the magnetic cell, which is twice as large as the crystal's primitive cell and folds its bands. On this structure r²SCAN's gap is 0.37 eV, and its least direct gap is 0.38 eV."]}, "run_times": {"this_calculation": ["r²SCAN single point, 18 runs: from 4 s (12 atoms, 5×5×5 k-mesh, light settings) to 4.1 min (24 atoms, 32 k-points, spin-polarised) on 4 vCPUs (AMD EPYC), summing to 10 min.", "r²SCAN single point, 9 runs (spin-polarised): from 8 s (24 atoms, 72 k-points, light settings) to 3.8 min (24 atoms, 128 k-points) on 16 vCPUs, summing to 8.8 min.", "r²SCAN relaxation, 7 runs (spin-polarised): from 56 s (12 atoms, 5×5×5 k-mesh, 12 steps) to 18 min (24 atoms, 60 k-points, 10 steps) on 16 vCPUs, summing to 44 min.", "r²SCAN relaxation (24 atoms, 144 k-points, spin-polarised, 7 steps): 7.6 min on 32 vCPUs (AMD EPYC).", "r²SCAN relaxation, with its SCF unconverged, 2 runs (24 atoms, 75 k-points, spin-polarised): 61 s to 1.9 min each on 16 vCPUs (AMD EPYC).", "r²SCAN0 single point, 2 runs (24 atoms, spin-polarised): 7.5 min (30 k-points) and 15 min (32 k-points) on 16 vCPUs (AMD EPYC).", "r²SCAN0 single point, with its SCF unconverged, 2 runs (24 atoms, 32 k-points, spin-polarised): 90 s to 3.1 min each on 16 vCPUs (AMD EPYC).", "r²SCAN0 relaxation (24 atoms, 32 k-points, spin-polarised, 7 steps): 34 min on 16 vCPUs (AMD EPYC).", "r²SCAN single point with band energies, 3 runs (24 atoms, 128 k-points, spin-polarised): from 2.3 min (bands at 52 k-points) to 2.9 min (bands at 134 k-points) on 16 vCPUs (AMD EPYC), summing to 7.5 min.", "r²SCAN0 single point with band energies (24 atoms, 30 k-points, bands at 6 k-points, spin-polarised): 8.3 min on 16 vCPUs (AMD EPYC).", "Together these used 40 vCPU-hours."]}}